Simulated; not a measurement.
{"formula": "Cs3LiCd2F9", "space_group": "P-3m1", "property": "band gap", "method": {"name": "HSE06, without phonons or spin–orbit coupling", "program": "dft", "known_error": "In our tests HSE06 and r²SCAN disagreed on which magnets are half-metals, as on Co₂MnSi and Co₂FeSi, and we have no test of one spin's gap against measurement."}, "notes": ["HSE06 exaggerates a metal's splitting of the spins, and can make a half-metal of one that really has no such gap, or no moments.", "The calculation keeps the crystal's symmetry, so it could miss a gap that needs orbitals or charges to order, or atoms to pair.", "The remaining notes are on the crystal's structure and ground state.", "Without a U, r²SCAN can turn an insulating oxide or halide with moments into a metal.", "r²SCAN can give a metal moments that are too large, or that the real one lacks, and can choose the wrong order."], "caution": "The crystal's structure or ground state is in some doubt; see the notes after the results.", "structure": {"cell": {"a": 6.188, "c": 7.609}, "sites": [["Cs", "1a", 0, 0, 0], ["Cs", "2d", "1/3", "2/3", 0.343], ["Li", "1b", 0, 0, 0.5], ["Cd", "2d", "1/3", "2/3", 0.8256], ["F", "3e", 0.5, 0, 0], ["F", "6i", 0.1645, 0.8355, 0.6683]], "relaxed_in": "r²SCAN", "starting_structure": "a calculated one from the Alexandria database"}, "values": {"band_gap_eV": 0.0, "gap_of_one_spin_eV": 7.06, "sizes_of_the_largest_moments_within_atomic_spheres_μB": {"F": 0.11}}, "ground_state": {"method": "r²SCAN", "program": "dft", "energy_above_hull_meV_per_atom": 33, "band_gap_eV": 0.0, "magnetic_order": "ferromagnetic", "kind_of_order_is_decided_in_this_method": false}, "notes_on_the_results": {"notes": ["It is a half-metal in HSE06: the majority spin has a gap of 7.06 eV, with the Fermi level about 0.7 eV above the gap's lower edge.", "In r²SCAN it is a half-metal too.", "The remaining notes are on the crystal's structure and ground state.", "The magnetic order is undecided, since a rougher run with opposed spins, which are slight within the atomic spheres, ended near or below parallel spins and wasn't followed up.", "The ground state's Fermi level lies about 0.2 eV below a gap of about 5.3 eV, with 1 hole between them for every 15 atoms."]}, "run_times": {"this_property": ["HSE06 single point with band energies (15 atoms, 72 k-points, bands at 2 k-points, spin-polarised): 67 s on 16 vCPUs (Intel Xeon)."]}}